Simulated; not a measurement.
{"formula": "Y6RhO12", "space_group": "R-3", "property": "orbital make-up of the electronic states", "method": {"name": "r²SCAN, with Löwdin's projections of the states", "program": "our DFT code", "known_error": "In our tests on 61 crystals, our DFT code and VASP agreed within 0.05 eV on a centre and 1 point on a share nine times in ten, but another choice of orbitals often changes a share by 10 to 60% of itself, and typically moves a centre by 0.1 eV, or by 0.3 for an early metal's d and 0.7 for a metal's p."}, "notes": ["Our DFT code projects the states on free atoms' orbitals, made orthogonal by Löwdin's method, and our own script averages over energy, so counts and shares are approximate.", "A shell's centre is the mean energy of the middle 80% of its filled states, over all its element's atoms, and its marks are the means around their 10% and 90% points. Its count includes its share of the bonds, so a formally empty shell has one too.", "What a shell has below the lowest energy that is counted, as in the 2s bands of N, O and F, is left out, so its count can be short.", "Energies are from the valence-band top, and states are counted down to −12 eV. A shell may have gaps between its marks, so its centre is a mean and needn't be a level. Weight in a distant band can pull a mark far out, and the centre too.", "The shares of the highest filled and the lowest empty state are means over any states that are degenerate with them. Those within 0.3 eV can differ, since a flatter band nearby can outweigh that state.", "The rest of the states lies in shells that aren't named, such as most elements' outer s, or in no orbital, as between the atoms. Most metals' empty p shells aren't projected on, so their neighbours' counts and shares take in part of that weight.", "The d shell of Y is wide enough to take in part of the neighbours' states, so its weight in the filled states can be too high.", "The remaining notes are on the crystal's structure and ground state.", "r²SCAN can choose the wrong magnetic order, or give one to a crystal that really has none."], "caution": "The crystal's structure or ground state is in some doubt; see the notes after the results.", "values": {"filled_shells": {"Y 4d": {"electrons_per_atom": 1.2, "centre_eV": -2.16, "lower_mark_eV": -3.6, "upper_mark_eV": -0.8}, "Rh 4d": {"electrons_per_atom": 6.4, "centre_eV": -4.61, "lower_mark_eV": -5.7, "upper_mark_eV": -0.9}, "O 2p": {"electrons_per_atom": 4.9, "centre_eV": -1.69, "lower_mark_eV": -3.8, "upper_mark_eV": -0.4}}, "shares_within_0.3_eV_of_the_valence_band_top_percent": {"O 2p": 92, "Y 4d": 3, "Rh 4d": 2, "the rest": 3}, "shares_within_0.3_eV_of_the_conduction_band_bottom_percent": {"O 2p": 48, "Rh 4d": 45, "Y 4d": 4, "the rest": 3}, "shares_of_the_highest_filled_state_percent": {"O 2p": 94, "Y 4d": 2, "Rh 4d": 1, "the rest": 3}, "shares_of_the_lowest_empty_state_percent": {"O 2p": 46, "Rh 4d": 46, "Y 4d": 3, "the rest": 4}}, "structure": {"cell": {"a": 9.731, "c": 9.332}, "sites": [["Y", "18f", 0.0438, 0.2559, 0.6445], ["Rh", "3a", 0, 0, 0], ["O", "18f", 0.0331, 0.2243, 0.4013], ["O", "18f", 0.0426, 0.1868, 0.8892]], "relaxed_in": "r²SCAN", "starting_structure": "a calculated one from the Alexandria database"}, "ground_state": {"method": "r²SCAN", "program": "our DFT code", "energy_above_hull_meV_per_atom": 30, "magnetic_order": "antiferromagnetic"}, "notes_on_the_results": {"notes": ["The remaining notes are on the crystal's structure and ground state.", "Without a U, the gap in r²SCAN of a compound with moments on an open d shell can be several times too narrow.", "The ground state leaves out spin–orbit coupling, which is strong on Rh, and can change or remove the moments, and with them the order and any gap."]}, "run_times": {"this_property": ["Our DFT code, r²SCAN single point with density of states (38 atoms, 75 k-points, 405-point k-mesh for the density of states, spin-polarised): 5.2 min on 16 vCPUs (AMD EPYC)."]}}